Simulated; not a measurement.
{"formula": "Na5LiBr6", "space_group": "C2/m", "property": "Bader charges", "method": {"name": "r²SCAN+rVV10, with Bader's analysis of the density", "program": "our DFT code", "known_error": "In our tests on over 100 crystals, our DFT code's and VASP's mean charges of an element differed by 0.01 e in the median, and by about 0.3 e at most, in perchlorates, where our DFT code's match a calculation with all the electrons."}, "notes": ["A Bader charge is not an oxidation state: in a salt it's usually smaller, and in an alloy it also counts how the atoms share the space.", "Our own script averages the atoms' charges, and gives any maximum of the density on a bond between two like atoms of a non-metal or metalloid to those atoms.", "The remaining notes are on the crystal's structure and ground state.", "The gap of a halide in r²SCAN+rVV10 is typically 25 to 35% too narrow, by our tests."], "structure": {"cell": {"a": 7.138, "b": 12.368, "c": 7.134, "beta": 109.47}, "sites": [["Na", "2a", 0, 0, 0], ["Na", "4g", 0, 0.3315, 0], ["Na", "4h", 0, 0.1664, 0.5], ["Li", "2d", 0, 0.5, 0.5], ["Br", "4i", 0.2593, 0, 0.7415], ["Br", "8j", 0.2429, 0.3385, 0.7444]], "relaxed_in": "r²SCAN+rVV10", "starting_structure": "a calculated one from the Alexandria database"}, "values": {"mean_charges_e": {"Na": 0.87, "Li": 0.92, "Br": -0.88}, "mean_basin_volumes_Å3": {"Na": 9.3, "Li": 4.2, "Br": 41.0}}, "ground_state": {"method": "r²SCAN+rVV10", "program": "our DFT code", "energy_above_hull_meV_per_atom": 7, "magnetic_order": "none"}, "run_times": {"this_property": ["Our DFT code, r²SCAN+rVV10 single point with Bader charges (12 atoms, 135 k-points): 10 s on 16 vCPUs (Intel Xeon)."]}}